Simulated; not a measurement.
{"formula": "Ag2Mn2GeS6", "space_group": "C2/m", "property": "altermagnetism and spin splitting", "method": {"name": "r²SCAN", "program": "dft", "known_error": "Its classing of a given order agreed with a second analysis for all 137 antiferromagnets in our tests, so it is as sure as the calculated order and structure."}, "notes": ["These values belong to the calculated collinear order, which may well not be the real one, and another order would have others.", "The remaining notes are on the crystal's structure and ground state.", "r²SCAN can choose the wrong magnetic order, or give one to a crystal that really has none."], "caution": "The crystal's structure or ground state is in some doubt; see the notes after the results.", "structure": {"cell": {"a": 6.373, "b": 10.261, "c": 6.699, "beta": 101.33}, "sites": [["Ag", "4g", 0, 0.1573, 0], ["Mn", "4h", 0, 0.3362, 0.5], ["Ge", "2c", 0, 0, 0.5], ["S", "4i", 0.7068, 0, 0.6958], ["S", "8j", -0.184, 0.1676, 0.2897]], "relaxed_in": "r²SCAN", "starting_structure": "a calculated one from the Alexandria database"}, "values": {"is_altermagnet": false, "largest_spin_moment_within_a_sphere_μB": 3.66}, "ground_state": {"method": "r²SCAN", "program": "dft", "energy_above_hull_meV_per_atom": 61, "magnetic_order": "antiferromagnetic"}, "notes_on_the_results": {"notes": ["In the calculated order, spins are opposed in all of the Mn–Mn pairs at 3.36 Å and in half at 3.64 Å. The real crystal's pattern can be another.", "It isn't an altermagnet, since a translation takes one spin's atoms to the other's, which makes the two spins' bands the same at every k-point. None of the orders that were searched is one.", "The remaining notes are on the crystal's structure and ground state.", "The crystal's relaxation moved far from the starting structure.", "Without a U, the gap in r²SCAN of a compound with moments on an open d shell can be several times too narrow."]}}